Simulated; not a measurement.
{"material": "P4/mmm MnIr(112) on Pmmn Ag₃Sn(100)", "family": "joints between two conductors", "design": {"substrate": "Ag3Sn", "film": "MnIr", "fit": 1}, "method": "One abrupt interface between two stoichiometric slabs in vacuum, at 0 K, with the film strained to the substrate. Indices are on the axes of each space group's standard setting. Each crystal was relaxed beforehand in r²SCAN+rVV10 in VASP. The learned potential PET-MAD ranked its faces and endings, and with D3 chose the arrangement, and but for magnetic metals and some other magnets set the film's thinning and inner displacements and each slab's far face, which DFT holds as they are. r²SCAN+rVV10 in our DFT code (PAW, 480 eV, dipole correction) relaxed up to 6 Å on each side of the interface, and the same atoms of each slab alone, for up to three pairs of endings. The values are those of the pair with the highest work of separation less the cost of its two cuts, which is the potential's less what the bare slabs gain in DFT.", "check_against_measurements": {"summary": "The works were compared with published values for 30 pairs. The 6 pairs of solid elements, whose values rest on estimated surface energies, were 0.27 J/m² off (root mean square), but the 24 of a metal on a carbide, nitride or boride, mostly measured as liquid drops and then raised by 28% (the median by which the solid metals' calculated surface energies exceed their liquids' measured surface tensions), were 1.3 J/m² too high on average, and their differences hardly beat predicting none (1.15 against 1.26 J/m²). The work functions of 41 faces, nearly all of elements, were 0.31 eV off, and 0.11 eV too low on average. Works between other compounds, and the distance, are unchecked. About a fifth of the library was added after this comparison: most of its magnets, ordered alloys and semimetals, every crystal of over 24 atoms, and those with Pr, Nd or a noble gas.", "properties": {"work of separation": {"bar": "missed, with an error in a change of 1.18 J/m², against a bar of 0.45 and 1.44 for predicting no change", "least_change_taken_as_resolved": "1.45 J/m²"}, "contact potential": {"bar": "missed, with an error in a change of 0.41 eV, against a bar of 0.30 and 0.82 for predicting no change", "least_change_taken_as_resolved": "0.45 eV"}}}, "warnings": ["r²SCAN often makes a magnetic metal's moments too large, as it may MnIr's.", "Nothing tests how far the two crystals would react in time, or whether this interface could be grown. Other faces, endings or oxygen contents can give very different values."], "substrate": {"formula": "Ag3Sn", "space_group": "Pmmn", "lattice_lengths_A": [4.764, 6.022, 5.165], "face": "(100)", "cells_in_the_ending": 1, "outer_planes_before_relaxing": "Ag₃Sn, Ag₃Sn at 2.4 Å", "on_the_relaxed_bare_face": "each element's outermost atom lies at a depth of 0.0 Å for Sn and 0.1 Å for Ag", "bare_work_function_eV": 4.57}, "film": {"formula": "MnIr", "space_group": "P4/mmm", "lattice_lengths_A": [2.728, 2.728, 3.598], "face": "(112)", "cells_in_the_ending": 1, "outer_planes_before_relaxing": "MnIr, MnIr at 1.3 Å, MnIr at 2.6 Å", "on_the_relaxed_bare_face": "each element's outermost atom lies at a depth of 0.0 Å for Mn and 0.2 Å for Ir", "note": "The lattice lengths are the unstrained crystal's, and the bare levels the strained film's.", "bare_work_function_eV": 4.38}, "fit": "3 cells of MnIr(112) on 2 of Ag₃Sn(100), with [11-1] along [001], in 62.2 Å² and 94 atoms; the film is strained by +4.0% and −2.1% in the plane and −1.1% along its normal", "values": {"work_of_separation_J_per_m2": 2.78, "shortest_distance_across_A": 2.63, "contact_potential_eV": -0.19}, "standard_errors": {}, "definitions": {"work_of_separation_J_per_m2": "The energy to part the interface into two relaxed slabs, with the film still strained.", "shortest_distance_across_A": "The shortest distance between an atom of the substrate and one of the film.", "contact_potential_eV": "The film's work function less the substrate's, on the bare faces that join."}, "search": ["the learned potential PET-MAD, with D3's dispersion, relaxed 32 placings, and has a work of separation of 3.22 J/m² for this one", "Ag₃Sn ends, before relaxing and in one cell of its face, in Ag₃Sn, Ag₃Sn at 2.4 Å", "MnIr ends, before relaxing and in one cell of its face, in MnIr, MnIr at 1.3 Å, MnIr at 2.6 Å", "MnIr's (112) is (101) on the fcc-like axes that are often used for it", "the potential has no spin, and was given V in place of Mn", "in the search, magnetic MnIr kept its bulk's structure throughout"], "other_endings": [], "bonding": "shortest distance across 2.63 Å (Ir–Sn, the film's atom first); contacts within 1.17 times their covalent radii and 0.7 Å of both atoms' shortest: Ir–Sn 6.4 per nm² at 2.63–2.79 Å, Mn–Ag 16.1 per nm² at 2.72–2.98 Å, Mn–Sn 4.8 per nm² at 2.73–3.00 Å, Ir–Ag 12.9 per nm² at 2.79–3.01 Å", "magnetism": ["bulk MnIr is antiferromagnetic, with 3.4 µB on Mn, which came lowest from 6 collinear starts in VASP's r²SCAN before it was relaxed, by 252 meV for each magnetic atom; longer and non-collinear orders weren't tried, and the real crystal's may differ", "in our DFT code's spheres, which differ from VASP's, its magnetic atoms nearest the interface have 3.7 to 3.8 µB on Mn, against 3.9 µB on Mn at the bare face; inside the slab they have 3.3 µB on Mn", "MnIr's cells are counted as magnetic ones, and its slab's moments needn't cancel", "with spins started as in the bulk, the joined cell has 12.0 µB, and its parts 10.5"], "moments_of_the_structures_atoms_bohr_magnetons": [0.0, 0.0, 0.0, -0.0, -0.0, 0.0, 0.0, 0.0, 0.0, 0.0, 0.0, -0.0, 0.0, 0.0, 0.0, 0.0, 0.01, 0.01, 0.01, -0.05, 0.0, 0.0, 0.0, 0.0, 0.0, 0.0, 0.0, 0.0, 0.0, 0.0, 0.0, 0.0, -0.0, 0.0, 0.0, 0.0, 0.01, 0.01, 0.01, -0.01, 3.94, -0.01, -3.62, -0.02, 3.39, 0.01, -3.4, -0.07, 3.34, 0.06, -3.38, -0.05, 3.41, 0.02, -3.49, 0.04, 3.7, 0.07, 3.94, -0.01, -3.62, -0.01, 3.4, 0.01, -3.41, -0.07, 3.34, 0.05, -3.42, -0.06, 3.42, 0.03, -3.65, 0.02, 3.77, 0.08, 3.94, -0.01, -3.62, -0.02, 3.4, 0.01, -3.4, -0.07, 3.34, 0.05, -3.38, -0.05, 3.43, 0.03, -3.49, 0.04, 3.77, 0.08], "structure": {"cell_A": [[5.165, 0.0, 0.0], [0.0, 12.043, 0.0], [0.0, 0.0, 35.84]], "symbols": "Ag Ag Ag Sn Ag Ag Ag Sn Ag Ag Ag Sn Ag Ag Ag Sn Ag Ag Ag Sn Ag Ag Ag Sn Ag Ag Ag Sn Ag Ag Ag Sn Ag Ag Ag Sn Ag Ag Ag Sn Mn Ir Mn Ir Mn Ir Mn Ir Mn Ir Mn Ir Mn Ir Mn Ir Mn Ir Mn Ir Mn Ir Mn Ir Mn Ir Mn Ir Mn Ir Mn Ir Mn Ir Mn Ir Mn Ir Mn Ir Mn Ir Mn Ir Mn Ir Mn Ir Mn Ir Mn Ir Mn Ir", "substrate_atoms": 40, "positions_from_the_learned_potential_A": [[0.9, 3.01, 6.97], [3.45, 4.54, 6.98], [3.45, 1.49, 6.98], [0.9, 0.0, 6.72], [4.31, 0.0, 9.33], [1.71, 4.56, 9.32], [1.71, 1.46, 9.32], [4.27, 3.01, 9.34], [0.89, 3.01, 11.73], [3.42, 4.52, 11.73], [3.42, 1.51, 11.73], [0.87, 0.0, 11.73], [4.29, 0.0, 14.08], [1.77, 4.49, 14.12], [1.66, 1.47, 14.11], [4.26, 3.03, 14.13], [0.86, 3.08, 16.43], [3.42, 4.13, 17.07], [3.33, 1.4, 16.34], [0.7, 12.04, 17.09], [0.9, 9.03, 6.97], [3.45, 10.56, 6.98], [3.45, 7.51, 6.98], [0.9, 6.02, 6.72], [4.31, 6.02, 9.33], [1.71, 10.58, 9.32], [1.71, 7.48, 9.32], [4.27, 9.03, 9.34], [0.89, 9.03, 11.73], [3.42, 10.54, 11.73], [3.42, 7.53, 11.73], [0.87, 6.02, 11.73], [4.23, 6.02, 14.17], [1.67, 10.59, 14.09], [1.77, 7.55, 14.1], [4.27, 9.01, 14.12], [0.87, 9.0, 16.41], [3.34, 10.63, 16.34], [3.42, 7.89, 17.07], [0.86, 6.04, 16.35], [2.85, 6.01, 29.12], [0.27, 6.01, 29.12], [1.47, 8.02, 27.81], [4.05, 8.02, 27.81], [0.09, 6.01, 26.51], [2.67, 6.01, 26.51], [3.87, 8.02, 25.21], [1.29, 8.02, 25.21], [2.49, 6.01, 23.91], [5.07, 6.01, 23.91], [1.11, 8.02, 22.61], [3.69, 8.02, 22.61], [4.89, 6.01, 21.31], [2.31, 6.01, 21.31], [3.51, 8.02, 20.0], [0.93, 8.02, 20.0], [2.13, 6.01, 18.7], [4.71, 6.01, 18.7], [2.85, 10.02, 29.12], [0.27, 10.02, 29.12], [1.47, 12.03, 27.81], [4.05, 12.03, 27.81], [0.09, 10.02, 26.51], [2.67, 10.02, 26.51], [3.87, 12.03, 25.21], [1.29, 12.03, 25.21], [2.49, 10.02, 23.91], [5.07, 10.02, 23.91], [1.11, 12.03, 22.61], [3.69, 12.03, 22.61], [4.89, 10.02, 21.31], [2.31, 10.02, 21.31], [3.51, 12.03, 20.0], [0.93, 12.03, 20.0], [2.13, 10.02, 18.7], [4.71, 10.02, 18.7], [2.85, 1.99, 29.12], [0.27, 1.99, 29.12], [1.47, 4.0, 27.81], [4.05, 4.0, 27.81], [0.09, 1.99, 26.51], [2.67, 1.99, 26.51], [3.87, 4.0, 25.21], [1.29, 4.0, 25.21], [2.49, 1.99, 23.91], [5.07, 1.99, 23.91], [1.11, 4.0, 22.61], [3.69, 4.0, 22.61], [4.89, 1.99, 21.31], [2.31, 1.99, 21.31], [3.51, 4.0, 20.0], [0.93, 4.0, 20.0], [2.13, 1.99, 18.7], [4.71, 1.99, 18.7]], "relaxed_positions_A": [[0.9, 3.01, 6.97], [3.45, 4.54, 6.98], [3.45, 1.49, 6.98], [0.9, 0.0, 6.72], [4.31, 0.0, 9.33], [1.71, 4.56, 9.32], [1.71, 1.46, 9.32], [4.27, 3.01, 9.34], [0.89, 3.01, 11.73], [3.42, 4.52, 11.73], [3.42, 1.51, 11.73], [0.87, 0.0, 11.73], [4.24, 0.0, 14.07], [1.75, 4.5, 14.17], [1.65, 1.47, 14.12], [4.24, 3.02, 14.17], [0.86, 3.08, 16.47], [3.43, 4.18, 17.05], [3.32, 1.4, 16.38], [0.65, 12.03, 17.21], [0.9, 9.03, 6.97], [3.45, 10.56, 6.98], [3.45, 7.51, 6.98], [0.9, 6.02, 6.72], [4.31, 6.02, 9.33], [1.71, 10.58, 9.32], [1.71, 7.48, 9.32], [4.27, 9.03, 9.34], [0.89, 9.03, 11.73], [3.42, 10.54, 11.73], [3.42, 7.53, 11.73], [0.87, 6.02, 11.73], [4.23, 6.02, 14.18], [1.66, 10.58, 14.12], [1.75, 7.54, 14.16], [4.24, 9.02, 14.16], [0.86, 8.98, 16.45], [3.32, 10.64, 16.38], [3.43, 7.85, 17.05], [0.81, 6.03, 16.42], [2.94, 6.01, 29.12], [0.36, 6.01, 29.12], [1.56, 8.02, 27.82], [4.14, 8.02, 27.82], [0.18, 6.01, 26.51], [2.76, 6.01, 26.51], [3.96, 8.02, 25.21], [1.38, 8.02, 25.21], [2.58, 6.01, 23.91], [5.16, 6.01, 23.91], [1.18, 8.03, 22.58], [3.76, 8.02, 22.62], [4.94, 6.01, 21.33], [2.36, 6.01, 21.34], [3.54, 7.99, 19.98], [0.94, 8.0, 20.01], [2.17, 6.01, 18.78], [4.76, 6.01, 18.75], [2.94, 10.02, 29.12], [0.36, 10.02, 29.12], [1.56, 12.03, 27.82], [4.14, 12.03, 27.82], [0.18, 10.02, 26.51], [2.76, 10.02, 26.51], [3.96, 12.03, 25.21], [1.38, 12.03, 25.21], [2.58, 10.02, 23.91], [5.16, 10.02, 23.91], [1.18, 12.03, 22.59], [3.76, 12.03, 22.61], [4.95, 10.04, 21.31], [2.38, 10.03, 21.31], [3.56, 12.03, 19.94], [0.98, 12.03, 19.95], [2.16, 9.94, 18.75], [4.74, 9.96, 18.73], [2.94, 1.99, 29.12], [0.36, 1.99, 29.12], [1.56, 4.0, 27.82], [4.14, 4.0, 27.82], [0.18, 1.99, 26.51], [2.76, 1.99, 26.51], [3.96, 4.0, 25.21], [1.38, 4.0, 25.21], [2.58, 1.99, 23.91], [5.16, 1.99, 23.91], [1.18, 3.99, 22.58], [3.76, 4.0, 22.62], [4.95, 1.98, 21.3], [2.38, 1.99, 21.31], [3.54, 4.03, 19.98], [0.94, 4.02, 20.0], [2.16, 2.08, 18.75], [4.74, 2.06, 18.73]], "largest_force_eV_per_A": 0.071}, "run_times": ["structure search with the learned potential PET-MAD and D3 (94 atoms): 125 s on 16 vCPUs (AMD EPYC).", "r²SCAN+rVV10 relaxation of a slab in our DFT code, 3 runs (40 to 94 atoms): 63 to 1,181 s each on 16 vCPUs (AMD EPYC).", "r²SCAN+rVV10 single point of a slab in our DFT code (94 atoms): 358 s on 60 vCPUs (Intel Xeon).", "r²SCAN+rVV10 single point of a slab in our DFT code, 2 runs (40 to 54 atoms): 127 to 153 s each on 16 vCPUs (AMD EPYC, Intel Xeon)."]}